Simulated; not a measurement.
{"formula": "CaScMg2", "space_group": "P4/mmm", "property": "relaxed structure and formation energy", "method": {"name": "r²SCAN", "program": "dft", "known_error": "On alloys and other crystals with few anions or none in our tests, it missed measured formation enthalpies by 0.05 eV per atom and volumes by 1.5% on average. Its competing phases and elements may have used any of our builds. Put on one zero, their energies agreed within 0.13 meV per atom in nine of ten, but about one magnetic run in fifty ended in another state."}, "notes": ["A learned potential took the relaxation's first steps, and DFT finished it. No distortion of lower symmetry was looked for, except any that an order of spins or orbitals brings, so the crystal may be unstable against one.", "The hull is built from a list of measured and predicted phases of these elements, in the same method. Most of those were relaxed by a learned potential and then loosely by DFT, which in a few left the potential's cell as it was.", "In our tests the cohesive energies of 22 transition metals missed by 0.4 eV per atom on average, and a compound carries its elements' errors in proportion.", "The states at the Fermi level are averaged over about 0.1 eV.", "The formation energy is relative to fcc Ca, hcp Sc (ferromagnetic in r²SCAN, unlike the real metal; the moments lower that metal by about 40 meV per Sc atom) and hcp Mg.", "Our list of phases has no other structure of this formula, so none was compared."], "caution": "Some of these results are doubtful; see the notes after them.", "structure": {"cell": {"a": 3.749, "c": 7.68}, "sites": [["Ca", "1a", 0, 0, 0], ["Sc", "1b", 0, 0, 0.5], ["Mg", "2h", 0.5, 0.5, 0.2816]], "relaxed_in": "r²SCAN", "before_relaxation": {"source": "a calculated one from the Alexandria database", "space_group": "P4/mmm", "cell": {"a": 3.75, "c": 7.644}, "sites": [["Ca", "1a", 0, 0, 0], ["Sc", "1b", 0, 0, 0.5], ["Mg", "2h", 0.5, 0.5, 0.2807]]}}, "values": {"formation_energy_eV_per_atom": -0.04, "energy_above_hull_meV_per_atom": 59, "cohesive_energy_eV_per_atom": 2.42, "band_gap_eV": 0.0, "states_at_fermi_level_per_eV_per_atom": 0.73, "unenhanced_sommerfeld_coefficient_mJ_per_K2_per_mol_of_atoms": 1.73, "density_g_per_cm3": 2.06, "volume_Å3_per_atom": 26.99, "magnetic_order": "ferromagnetic", "kind_of_order_is_decided_in_this_method": false, "net_moment_μB_per_formula_unit": 0.28, "dimensions_of_bonding": 3, "is_polar": false, "nearest_neighbours_Å": {"Sc–Mg": 3.14, "Ca–Mg": 3.42}, "neighbours": {"Ca": "8 Mg at 3.42 Å, 4 Ca at 3.75 Å and 2 Sc at 3.84 Å", "Sc": "8 Mg at 3.14 Å, 4 Sc at 3.75 Å and 2 Ca at 3.84 Å", "Mg": "4 Sc at 3.14 Å, 1 Mg at 3.35 Å and 4 Ca at 3.42 Å"}, "lowest_mixture_of_other_formulas": [{"formula": "CaMg2", "space_group": "P6_3/mmc", "share_of_atoms": 0.75, "formation_energy_eV_per_atom": -0.131, "structure_is_from": "the Materials Project"}, {"formula": "Sc", "share_of_atoms": 0.25}], "energy_above_that_mixture_meV_per_atom": 59}, "notes_on_the_results": {"notes": ["The magnetic order is undecided, since the lowest states are too close to rank with confidence. DFT often gives a metal weak moments that the real one lacks, so this one's may not be real."]}, "run_times": {"relaxation_and_ground_state": ["The learned potential PET-MAD, first guess at the structure, which DFT may not use (4 atoms): 24 s on 4 vCPUs (Intel Xeon).", "r²SCAN single point, 12 runs: from 5 s (4 atoms, 294 k-points, light settings) to 13 s (8 atoms, 192 k-points, spin-polarised, light settings) on 4 vCPUs (AMD EPYC), summing to 1.7 min.", "r²SCAN single point, 2 runs (spin-polarised): 15 s (16 atoms, 128 k-points, light settings) and 16 s (8 atoms, 972 k-points) on 16 vCPUs (AMD EPYC).", "r²SCAN relaxation (4 atoms, 384 k-points, spin-polarised, 5 steps): 21 s on 4 vCPUs (AMD EPYC).", "r²SCAN relaxation, 2 runs (4 atoms, spin-polarised, 5 steps): 20 s (1,960 k-points) and 27 s (1,944 k-points) on 16 vCPUs (AMD EPYC).", "r²SCAN single point with band energies (4 atoms, 1,944 k-points, bands at 205 k-points, spin-polarised): 16 s on 16 vCPUs (AMD EPYC).", "Together these used 35 vCPU-minutes."]}}